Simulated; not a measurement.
{"formula": "MgCr2O7", "space_group": "P2_1", "property": "refractive index and optical absorption", "method": {"name": "r²SCAN by independent particles, moved to HSE06's gap, without excitons, local fields, phonons or spin–orbit coupling", "program": "dft", "known_error": "In our tests on 54 crystals with direct gaps over 1.2 eV, it missed the refractive index measured below the gap by 3% on average, while Abbe numbers were about a quarter too high, and absorption near the edge was often only half the measured."}, "notes": ["The chromate ion also absorbs light below this gap, by an excitation within the ion, so the gap is no edge of absorption. The onsets and the Abbe number are then too high, and the index too low.", "The onsets share the error of HSE06's gap. We have no test on chromates, and in our tests on 35 oxides of other early transition metals with wide gaps, HSE06 lay 1.0 eV above the measured edge of absorption on average.", "Coordinates of k are in the reciprocal axes of the conventional cell.", "The remaining notes are on the crystal's structure and ground state.", "In a chromate or an alkali metal's vanadate, the gap in r²SCAN can be too wide, as four were by 15 to 23% in our tests."], "caution": "The crystal's structure or ground state is in some doubt; see the notes after the results.", "structure": {"cell": {"a": 6.669, "b": 6.744, "c": 6.56, "beta": 103.74}, "sites": [["Mg", "2a", 0.0299, 0, 0.1471], ["Cr", "2a", 0.0828, 0.5017, 0.348], ["Cr", "2a", 0.4384, 0.5818, 0.7591], ["O", "2a", 0.0316, 0.6904, 0.1894], ["O", "2a", 0.0592, -0.0009, 0.4865], ["O", "2a", 0.2784, 0.498, 0.8899], ["O", "2a", 0.0477, 0.3064, 0.1996], ["O", "2a", 0.3334, 0.5097, 0.4933], ["O", "2a", 0.4433, 0.8136, 0.7669], ["O", "2a", 0.3317, 0.9881, 0.1595]], "relaxed_in": "r²SCAN", "starting_structure": "a calculated one from the Materials Project"}, "values": {"refractive_index_at_long_wavelengths": 2.04, "electronic_permittivity": 4.17, "refractive_index_at_589_nm": 2.14, "refractive_index_at_589_nm_by_polarisation": {"nearly perpendicular to the bc plane": 2.12, "at 7° from c": 2.13, "along b": 2.17}, "birefringence_at_long_wavelengths": 0.051, "birefringence_at_589_nm": 0.046, "abbe_number": 14, "onset_of_direct_absorption_at_1_per_μm_eV": 3.79, "onset_above_band_gap_eV": 0.11, "onset_of_direct_absorption_at_10_per_μm_eV": 3.89, "direct_absorption_at_589_nm_per_μm": 0, "efficiency_of_an_ideal_solar_cell_0.5_μm_thick_by_direct_absorption_percent": 0.3}, "ground_state": {"method": "r²SCAN", "program": "dft", "energy_above_hull_meV_per_atom": 54, "magnetic_order": "none"}, "notes_on_the_results": {"notes": ["Every transition is moved up by 1.17 eV, which makes the least direct gap 3.69 eV, as in HSE06. That is also its band gap, to within 0.02 eV.", "The transition across r²SCAN's least direct gap, at the zone-boundary point k = (0, 0, 0.5), is weak: its Kane energy 2|p|²/m is 0.01 eV, as a mean over polarisations. The first transition at that point whose mean Kane energy is 1 eV or more lies 2.58 eV higher.", "The polarisations' onsets lie close together: their spread, from where one reaches 1 per μm to where all do, is 0.05 eV.", "Up to 11 eV, the mean ε₂, smoothed by 0.1 eV, has peaks of 5.9 at 4.7 eV, 5.3 at 7.0 eV and 3.2 at 9.8 eV.", "The remaining notes are on the crystal's structure and ground state.", "The crystal's relaxation moved far from the starting structure.", "The crystal lies 54 meV per atom above another structure of this formula, one from our own calculations in space group R-3."]}, "run_times": {"this_property": ["HSE06 single point with band energies (20 atoms, 36 k-points, bands at 6 k-points): 25 s on 16 vCPUs (AMD EPYC).", "r²SCAN single point with independent-particle optics (20 atoms, 72 k-points, 36-point k-mesh for the optics, 162 bands, k·p interpolation between the k-points): 1.8 min on 4 vCPUs (AMD EPYC).", "r²SCAN single point with independent-particle optics (20 atoms, 72 k-points, 1 k-point for the optics, 52 empty bands): 61 s on 4 vCPUs (AMD EPYC).", "Together these used 18 vCPU-minutes."]}}